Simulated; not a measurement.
{"formula": "Pb4GeS5", "space_group": "I4", "property": "electric field gradients and quadrupole couplings", "method": {"name": "r²SCAN+rVV10", "program": "dft", "known_error": "In our tests on 74 crystals, 83 quadrupole couplings of various elements lay typically 10% from the measured ones, and within 25% four times in five, though small ones can be far off."}, "notes": ["The gradients are for atoms at rest. Vzz is the tensor's principal value of largest size. A coupling is the size of eQVzz/h, for the isotope's tabulated quadrupole moment Q (Stone, IAEA, INDC(NDS)-0833, 2021). A site's number counts its element's sites in the structure's order.", "Spin–orbit coupling is left out, which can move the gradients at and beside Pb. In our tests it moved some heavy elements' by next to nothing, and Bi's in Bi₂Se₃ by over half.", "We haven't compared a gradient at Pb with measurement, so the known error doesn't cover it.", "The remaining notes are on the crystal's structure and ground state.", "The ground state's two gaps alone don't show whether spin–orbit coupling has inverted the bands.", "Without spin–orbit coupling, the gap in r²SCAN+rVV10 of a compound of Pb, Bi or Po can be far wider than the real one, as it is in PbTe and Bi₂Te₃.", "With spin–orbit coupling a gap in r²SCAN+rVV10 is usually too narrow, unless the bands are inverted, so it needn't be nearer the real one than the gap without."], "values": {"sites": {"Pb": {"Vzz_1e21_V_per_m2": 1.59, "asymmetry": 0.43}, "Ge": {"Vzz_1e21_V_per_m2": -11.2, "asymmetry": 0.0, "isotope": "73Ge", "quadrupole_coupling_size_MHz": 53.3, "highest_NQR_line_MHz": 8.88}, "S1": {"Vzz_1e21_V_per_m2": 4.11, "asymmetry": 0.0, "Vzz_axis": "along c (towards a neighbouring Ge)", "isotope": "33S", "quadrupole_coupling_size_MHz": 6.89, "highest_NQR_line_MHz": 3.45}, "S2": {"Vzz_1e21_V_per_m2": -0.85, "asymmetry": 0.55, "Vzz_axis": "at 75° to its shortest bond (to Ge)", "isotope": "33S", "quadrupole_coupling_size_MHz": 1.42, "highest_NQR_line_MHz": 0.746}}}, "structure": {"cell": {"a": 9.239, "c": 5.916}, "sites": [["Pb", "8c", 0.1005, 0.3011, 0], ["Ge", "2a", 0, 0, 0.4778], ["S", "2a", 0, 0, 0.0756], ["S", "8c", 0.0968, 0.2881, 0.5088]], "relaxed_in": "r²SCAN+rVV10", "starting_structure": "a calculated one from the Alexandria database"}, "ground_state": {"method": "r²SCAN+rVV10", "program": "dft", "energy_above_hull_meV_per_atom": 48, "magnetic_order": "none"}, "notes_on_the_results": {"notes": ["By Löwdin's projections, S1's p orbital along the axis of Vzz holds 1.45 electrons, and the two across it 1.58 each on average; S2's p orbital along the axis of Vzz holds 1.57 electrons, and the two across it 1.55 each on average. These counts move charge from anions to cations, so they compare only between sites with like neighbours, and to about 0.03 electron. In our tests an imbalance of under 0.2 electron followed the gradient poorly."]}, "run_times": {"this_property": ["r²SCAN+rVV10 single point with electric field gradients (10 atoms, 160 k-points): 48 s on 4 vCPUs (Intel Xeon).", "r²SCAN+rVV10 single point (10 atoms, 160 k-points): 70 s on 4 vCPUs (Intel Xeon).", "Together these used 7.9 vCPU-minutes."]}}